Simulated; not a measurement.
{"formula": "Ca2Co2Rh3B4", "space_group": "Fmmm", "property": "electric field gradients and quadrupole couplings", "method": {"name": "r²SCAN", "program": "dft", "known_error": "In our tests on 74 crystals, 83 quadrupole couplings of various elements lay typically 10% from the measured ones, and within 25% four times in five, though small ones can be far off."}, "notes": ["The gradients are for atoms at rest. Vzz is the tensor's principal value of largest size. A coupling is the size of eQVzz/h, for the isotope's tabulated quadrupole moment Q (Stone, IAEA, INDC(NDS)-0833, 2021). A site's number counts its element's sites in the structure's order.", "The remaining notes are on the crystal's structure and ground state.", "r²SCAN puts the magnetic metals Cr, Fe and Co too low in energy beside many of their compounds, so one that has been made can seem unstable, most of all where that element is among its competing phases."], "caution": "Some of these results are doubtful; see the notes after them.", "structure": {"cell": {"a": 5.273, "b": 9.733, "c": 10.807}, "sites": [["Ca", "8i", 0, 0, 0.3543], ["Co", "8f", 0.25, 0.25, 0.25], ["Rh", "4a", 0, 0, 0], ["Rh", "8e", 0.25, 0.25, 0], ["B", "16m", 0, 0.163, 0.1381]], "relaxed_in": "r²SCAN", "starting_structure": "a calculated one, made by putting other elements into a structure from the Materials Project or the Crystallography Open Database and relaxing it with the learned potential PET-OMat"}, "values": {"sites": {"Ca": {"Vzz_1e21_V_per_m2": -2.72, "asymmetry": 0.9, "isotope": "43Ca", "quadrupole_coupling_size_MHz": 2.68, "highest_NQR_line_MHz": 0.525}, "Co": {"Vzz_1e21_V_per_m2": 2.06, "asymmetry": 0.61, "isotope": "59Co", "quadrupole_coupling_size_MHz": 20.9, "highest_NQR_line_MHz": 4.31}, "Rh1": {"Vzz_1e21_V_per_m2": 6.84, "asymmetry": 0.11}, "Rh2": {"Vzz_1e21_V_per_m2": 6.0, "asymmetry": 0.2}, "B": {"Vzz_1e21_V_per_m2": 0.71, "asymmetry": 0.46, "Vzz_axis": "at 85° to its shortest bond (to Co)", "isotope": "11B", "quadrupole_coupling_size_MHz": 0.692, "highest_NQR_line_MHz": 0.358}}}, "ground_state": {"method": "r²SCAN", "program": "dft", "energy_above_hull_meV_per_atom": 33, "magnetic_order": "none"}, "notes_on_the_results": {"notes": ["By Löwdin's projections, B's p orbital along the axis of Vzz holds 0.83 electrons, and the two across it 0.88 each on average. These counts move charge from anions to cations, so they compare only between sites with like neighbours, and to about 0.03 electron. In our tests an imbalance of under 0.2 electron followed the gradient poorly.", "At Ca, Co, Rh1 and Rh2, a coarser mesh of k-points may change the gradient by up to a quarter, or by 0.04 × 10²¹ V/m² where it is small.", "Where the asymmetry is near 1, Vzz's sign and axis say little."]}, "run_times": {"this_property": ["r²SCAN single point with electric field gradients, 2 runs (11 atoms): 10 s (768 k-points) and 12 s (1,372 k-points) on 16 vCPUs (AMD EPYC).", "r²SCAN single point (11 atoms, 768 k-points): 13 s on 16 vCPUs (AMD EPYC).", "Together these used 9.3 vCPU-minutes."]}}